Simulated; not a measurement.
{"series": "Selective deposition: each inhibitor on amorphous SiO₂ with 4.1 Si–CH₃ per nm²", "what_changes": "the inhibitor", "about": "These values are gathered from the members' own records, and the series may have further members that aren't given here. A pair of members is compared in the methods that have both. The methods disagree on it if two put it in opposite orders, each by more than any stated margin, and it's otherwise too close to tell if one is within that margin. Signs are counted likewise. A percentage is null where the mean size is within the margin. Agreement between methods doesn't show that they're right.", "quantities": [{"quantity": "the whole molecule's adsorption energy, in eV", "methods_and_checks": ["Plane-wave PAW DFT on slabs in the DFT code. Learned potentials proposed the structures, r²SCAN+rVV10 converged them, and any other method is a single point on those. Energies have no zero-point terms. The fastest of the searched reactions is taken for each member, by transition-state theory at 250 °C and 10 Pa, so its sort can change along the series. No rate can exceed the gas's collisions with a site. A star marks what is bound to the surface, and an amorphous face is one small patch, whose sites may not be typical. A product can fall back until its by-product leaves, or until a further step uses it up, which is assumed to take a second. An H atom that splits off an arriving molecule on a metal is assumed not to return. This method's transition states missed our check against measurements: r²SCAN+rVV10 put 18 of 19, mostly of small molecules on silicon and metals, lower against the gas than experiments do, and was off by 0.38 eV on average (76% of their mean size, or 3.7 decades in a rate at 250 °C), and rev-vdW-DF2 by 0.30 eV (59%). A second check judged r²SCAN+rVV10's mean errors by pass marks that we fixed beforehand. Its measurements are mostly of small molecules, and its desorptions mostly of weakly bound ones, near 200 K. The 55 free-energy barriers to desorption from metals were 22% off, mostly too high, which passes, but is no better than guessing one value for all (rev-vdW-DF2 was 30% off, mostly too low, and misses). Without Au and Ag r²SCAN+rVV10's error is 32%, which would miss. The 31 on bare oxides and graphite were 18% off, which passes (rev-vdW-DF2 was 29% off, and misses). The 20 prefactors of desorption were 1.5 decades off, mostly too high, which only just passes, but is no better than guessing one value for all. The 16 free-energy barriers to a first reaction on metals were 26% off, mostly too low, which misses (rev-vdW-DF2 was 26% off, mostly too low, and misses). The 14 free-energy barriers to a layer's decomposition on metals were 51% off, mostly too high, which misses, and is no better than guessing one value for all (rev-vdW-DF2 was 50% off, and misses). The worst was four times too high, in a perfect layer that left its fragments no free site, and 3 more layers gave no value. The 10 chances that a precursor reacts at a collision were 4.2 decades off, too high in 8, which misses, and is no better than guessing one value for all (rev-vdW-DF2 was 4.0 decades off, too high in 8, and misses). About half of those references are our estimates from the dose that saturates a face, whereas the calculation is for its best site. The 12 chances that H₂ or CH₄ reacts at a collision with a metal were 1.6 decades off, too high in 12, which passes (rev-vdW-DF2 was 1.0 decades off, too high in 10, and passes). The 43 full layers' densities were 27% off, which misses. On metals the outcome was right for 42 of 43 molecules that react on heating, and 18 of 27 that leave whole, which misses. Another 5 of its slowest cases hadn't ended. No rate was checked for a precursor of Mo, Ru or Hf, on a native oxide, or for any precursor on a layer. These are calculated steps on ideal slabs, and no forecast of whether or where a film grows, even where the methods agree. A rule that we built on such steps called 22 of 50 published cases of selective deposition rightly (44%), where always saying “no selectivity” gets 25."], "members": [{"member": "BuSH [butanethiol]", "r²SCAN+rVV10": -0.58, "rev-vdW-DF2": -0.56, "optB88-vdW": -0.81, "HSE06-D3(BJ)": -0.71, "ωB97M-V": -0.66}, {"member": "SiMe₃(NMe₂) [(dimethylamino)trimethylsilane]", "r²SCAN+rVV10": -0.61, "rev-vdW-DF2": -0.58, "optB88-vdW": -0.85, "HSE06-D3(BJ)": -0.72, "ωB97M-V": -0.68}, {"member": "aniline", "r²SCAN+rVV10": -0.83, "rev-vdW-DF2": -0.76, "optB88-vdW": -1.04, "HSE06-D3(BJ)": -0.93, "ωB97M-V": -0.92}], "agreement": {"margin": 0.03, "all methods": {"on_each_member's_sign": {"agree": 3, "disagree": 0}, "on_each_pair's_order": {"agree": 2, "disagree": 0, "too_close_to_tell": 1}}, "rev-vdW-DF2 against r²SCAN+rVV10": {"on_each_member's_sign": {"agree": 3, "disagree": 0}, "on_each_pair's_order": {"agree": 2, "disagree": 0, "too_close_to_tell": 1}, "mean_difference": 0.04, "mean_absolute_difference_as_percent_of_the_mean_size": 5.9, "mean_absolute_difference_in_changes_between_members_as_percent_of_their_mean_size": 20.0}, "optB88-vdW against r²SCAN+rVV10": {"on_each_member's_sign": {"agree": 3, "disagree": 0}, "on_each_pair's_order": {"agree": 2, "disagree": 0, "too_close_to_tell": 1}, "mean_difference": -0.227, "mean_absolute_difference_as_percent_of_the_mean_size": 33.7, "mean_absolute_difference_in_changes_between_members_as_percent_of_their_mean_size": 12.0}, "HSE06-D3(BJ) against r²SCAN+rVV10": {"on_each_member's_sign": {"agree": 3, "disagree": 0}, "on_each_pair's_order": {"agree": 2, "disagree": 0, "too_close_to_tell": 1}, "mean_difference": -0.113, "mean_absolute_difference_as_percent_of_the_mean_size": 16.8, "mean_absolute_difference_in_changes_between_members_as_percent_of_their_mean_size": 12.0}, "ωB97M-V against r²SCAN+rVV10": {"on_each_member's_sign": {"agree": 3, "disagree": 0}, "on_each_pair's_order": {"agree": 2, "disagree": 0, "too_close_to_tell": 1}, "mean_difference": -0.08, "mean_absolute_difference_as_percent_of_the_mean_size": 11.9, "mean_absolute_difference_in_changes_between_members_as_percent_of_their_mean_size": 8.0}}}, {"quantity": "the energy of the fastest reaction's top, from the reactants, in eV", "methods_and_checks": ["Plane-wave PAW DFT on slabs in the DFT code. Learned potentials proposed the structures, r²SCAN+rVV10 converged them, and any other method is a single point on those. Energies have no zero-point terms. The fastest of the searched reactions is taken for each member, by transition-state theory at 250 °C and 10 Pa, so its sort can change along the series. No rate can exceed the gas's collisions with a site. A star marks what is bound to the surface, and an amorphous face is one small patch, whose sites may not be typical. A product can fall back until its by-product leaves, or until a further step uses it up, which is assumed to take a second. An H atom that splits off an arriving molecule on a metal is assumed not to return. This method's transition states missed our check against measurements: r²SCAN+rVV10 put 18 of 19, mostly of small molecules on silicon and metals, lower against the gas than experiments do, and was off by 0.38 eV on average (76% of their mean size, or 3.7 decades in a rate at 250 °C), and rev-vdW-DF2 by 0.30 eV (59%). A second check judged r²SCAN+rVV10's mean errors by pass marks that we fixed beforehand. Its measurements are mostly of small molecules, and its desorptions mostly of weakly bound ones, near 200 K. The 55 free-energy barriers to desorption from metals were 22% off, mostly too high, which passes, but is no better than guessing one value for all (rev-vdW-DF2 was 30% off, mostly too low, and misses). Without Au and Ag r²SCAN+rVV10's error is 32%, which would miss. The 31 on bare oxides and graphite were 18% off, which passes (rev-vdW-DF2 was 29% off, and misses). The 20 prefactors of desorption were 1.5 decades off, mostly too high, which only just passes, but is no better than guessing one value for all. The 16 free-energy barriers to a first reaction on metals were 26% off, mostly too low, which misses (rev-vdW-DF2 was 26% off, mostly too low, and misses). The 14 free-energy barriers to a layer's decomposition on metals were 51% off, mostly too high, which misses, and is no better than guessing one value for all (rev-vdW-DF2 was 50% off, and misses). The worst was four times too high, in a perfect layer that left its fragments no free site, and 3 more layers gave no value. The 10 chances that a precursor reacts at a collision were 4.2 decades off, too high in 8, which misses, and is no better than guessing one value for all (rev-vdW-DF2 was 4.0 decades off, too high in 8, and misses). About half of those references are our estimates from the dose that saturates a face, whereas the calculation is for its best site. The 12 chances that H₂ or CH₄ reacts at a collision with a metal were 1.6 decades off, too high in 12, which passes (rev-vdW-DF2 was 1.0 decades off, too high in 10, and passes). The 43 full layers' densities were 27% off, which misses. On metals the outcome was right for 42 of 43 molecules that react on heating, and 18 of 27 that leave whole, which misses. Another 5 of its slowest cases hadn't ended. No rate was checked for a precursor of Mo, Ru or Hf, on a native oxide, or for any precursor on a layer. These are calculated steps on ideal slabs, and no forecast of whether or where a film grows, even where the methods agree. A rule that we built on such steps called 22 of 50 published cases of selective deposition rightly (44%), where always saying “no selectivity” gets 25."], "members": [{"member": "BuSH [butanethiol]", "note": "BuSH → SBu* + H*, by S–H scission, opening one of the face's Si–O bonds.", "r²SCAN+rVV10": 0.66, "rev-vdW-DF2": 0.65, "optB88-vdW": 0.49, "HSE06-D3(BJ)": 0.52, "ωB97M-V": 0.78}, {"member": "SiMe₃(NMe₂) [(dimethylamino)trimethylsilane]", "note": "SiMe₃(NMe₂) → SiMe₃* + NMe₂*, opening one of the face's Si–O bonds. A stretch of its way has no located saddle, and a higher one may lie there. Its top has no imaginary vibration among the atoms that were moved, so it's very flat, or needs more of the face to move. ", "r²SCAN+rVV10": 0.9, "rev-vdW-DF2": 0.93, "optB88-vdW": 0.68, "HSE06-D3(BJ)": 0.89, "ωB97M-V": 0.73}, {"member": "aniline", "note": "aniline → NHPh* + H*, by N–H scission, opening one of the face's Si–O bonds. One of its bonds parts where no saddle was located, so its saddle is that of another stage.", "r²SCAN+rVV10": 0.45, "rev-vdW-DF2": 0.52, "optB88-vdW": 0.34, "HSE06-D3(BJ)": 0.31, "ωB97M-V": 0.41}], "agreement": {"margin": 0.03, "all methods": {"on_each_member's_sign": {"agree": 3, "disagree": 0}, "on_each_pair's_order": {"agree": 2, "disagree": 1}}, "rev-vdW-DF2 against r²SCAN+rVV10": {"on_each_member's_sign": {"agree": 3, "disagree": 0}, "on_each_pair's_order": {"agree": 3, "disagree": 0}, "mean_difference": 0.03, "mean_absolute_difference_as_percent_of_the_mean_size": 5.5, "mean_absolute_difference_in_changes_between_members_as_percent_of_their_mean_size": 17.8}, "optB88-vdW against r²SCAN+rVV10": {"on_each_member's_sign": {"agree": 3, "disagree": 0}, "on_each_pair's_order": {"agree": 3, "disagree": 0}, "mean_difference": -0.167, "mean_absolute_difference_as_percent_of_the_mean_size": 24.9, "mean_absolute_difference_in_changes_between_members_as_percent_of_their_mean_size": 24.4}, "HSE06-D3(BJ) against r²SCAN+rVV10": {"on_each_member's_sign": {"agree": 3, "disagree": 0}, "on_each_pair's_order": {"agree": 3, "disagree": 0}, "mean_difference": -0.0967, "mean_absolute_difference_as_percent_of_the_mean_size": 14.4, "mean_absolute_difference_in_changes_between_members_as_percent_of_their_mean_size": 28.9}, "ωB97M-V against r²SCAN+rVV10": {"on_each_member's_sign": {"agree": 3, "disagree": 0}, "on_each_pair's_order": {"agree": 2, "disagree": 1}, "mean_difference": -0.03, "mean_absolute_difference_as_percent_of_the_mean_size": 16.4, "mean_absolute_difference_in_changes_between_members_as_percent_of_their_mean_size": 64.4}}}, {"quantity": "the fastest reaction's barrier from the bound molecule, in eV", "methods_and_checks": ["Plane-wave PAW DFT on slabs in the DFT code. Learned potentials proposed the structures, r²SCAN+rVV10 converged them, and any other method is a single point on those. Energies have no zero-point terms. The fastest of the searched reactions is taken for each member, by transition-state theory at 250 °C and 10 Pa, so its sort can change along the series. No rate can exceed the gas's collisions with a site. A star marks what is bound to the surface, and an amorphous face is one small patch, whose sites may not be typical. A product can fall back until its by-product leaves, or until a further step uses it up, which is assumed to take a second. An H atom that splits off an arriving molecule on a metal is assumed not to return. This method's transition states missed our check against measurements: r²SCAN+rVV10 put 18 of 19, mostly of small molecules on silicon and metals, lower against the gas than experiments do, and was off by 0.38 eV on average (76% of their mean size, or 3.7 decades in a rate at 250 °C), and rev-vdW-DF2 by 0.30 eV (59%). A second check judged r²SCAN+rVV10's mean errors by pass marks that we fixed beforehand. Its measurements are mostly of small molecules, and its desorptions mostly of weakly bound ones, near 200 K. The 55 free-energy barriers to desorption from metals were 22% off, mostly too high, which passes, but is no better than guessing one value for all (rev-vdW-DF2 was 30% off, mostly too low, and misses). Without Au and Ag r²SCAN+rVV10's error is 32%, which would miss. The 31 on bare oxides and graphite were 18% off, which passes (rev-vdW-DF2 was 29% off, and misses). The 20 prefactors of desorption were 1.5 decades off, mostly too high, which only just passes, but is no better than guessing one value for all. The 16 free-energy barriers to a first reaction on metals were 26% off, mostly too low, which misses (rev-vdW-DF2 was 26% off, mostly too low, and misses). The 14 free-energy barriers to a layer's decomposition on metals were 51% off, mostly too high, which misses, and is no better than guessing one value for all (rev-vdW-DF2 was 50% off, and misses). The worst was four times too high, in a perfect layer that left its fragments no free site, and 3 more layers gave no value. The 10 chances that a precursor reacts at a collision were 4.2 decades off, too high in 8, which misses, and is no better than guessing one value for all (rev-vdW-DF2 was 4.0 decades off, too high in 8, and misses). About half of those references are our estimates from the dose that saturates a face, whereas the calculation is for its best site. The 12 chances that H₂ or CH₄ reacts at a collision with a metal were 1.6 decades off, too high in 12, which passes (rev-vdW-DF2 was 1.0 decades off, too high in 10, and passes). The 43 full layers' densities were 27% off, which misses. On metals the outcome was right for 42 of 43 molecules that react on heating, and 18 of 27 that leave whole, which misses. Another 5 of its slowest cases hadn't ended. No rate was checked for a precursor of Mo, Ru or Hf, on a native oxide, or for any precursor on a layer. These are calculated steps on ideal slabs, and no forecast of whether or where a film grows, even where the methods agree. A rule that we built on such steps called 22 of 50 published cases of selective deposition rightly (44%), where always saying “no selectivity” gets 25."], "members": [{"member": "BuSH [butanethiol]", "note": "BuSH → SBu* + H*, by S–H scission, opening one of the face's Si–O bonds.", "r²SCAN+rVV10": 1.23, "rev-vdW-DF2": 1.22, "optB88-vdW": 1.29, "HSE06-D3(BJ)": 1.24, "ωB97M-V": 1.44}, {"member": "SiMe₃(NMe₂) [(dimethylamino)trimethylsilane]", "note": "SiMe₃(NMe₂) → SiMe₃* + NMe₂*, opening one of the face's Si–O bonds. A stretch of its way has no located saddle, and a higher one may lie there. Its top has no imaginary vibration among the atoms that were moved, so it's very flat, or needs more of the face to move. ", "r²SCAN+rVV10": 1.51, "rev-vdW-DF2": 1.51, "optB88-vdW": 1.54, "HSE06-D3(BJ)": 1.61, "ωB97M-V": 1.42}, {"member": "aniline", "note": "aniline → NHPh* + H*, by N–H scission, opening one of the face's Si–O bonds. One of its bonds parts where no saddle was located, so its saddle is that of another stage.", "r²SCAN+rVV10": 1.28, "rev-vdW-DF2": 1.28, "optB88-vdW": 1.38, "HSE06-D3(BJ)": 1.24, "ωB97M-V": 1.33}], "agreement": {"margin": 0.03, "all methods": {"on_each_member's_sign": {"agree": 3, "disagree": 0}, "on_each_pair's_order": {"agree": 1, "disagree": 1, "too_close_to_tell": 1}}, "rev-vdW-DF2 against r²SCAN+rVV10": {"on_each_member's_sign": {"agree": 3, "disagree": 0}, "on_each_pair's_order": {"agree": 3, "disagree": 0}, "mean_difference": -0.00333, "mean_absolute_difference_as_percent_of_the_mean_size": 0.2, "mean_absolute_difference_in_changes_between_members_as_percent_of_their_mean_size": 3.6}, "optB88-vdW against r²SCAN+rVV10": {"on_each_member's_sign": {"agree": 3, "disagree": 0}, "on_each_pair's_order": {"agree": 3, "disagree": 0}, "mean_difference": 0.0633, "mean_absolute_difference_as_percent_of_the_mean_size": 4.7, "mean_absolute_difference_in_changes_between_members_as_percent_of_their_mean_size": 25.0}, "HSE06-D3(BJ) against r²SCAN+rVV10": {"on_each_member's_sign": {"agree": 3, "disagree": 0}, "on_each_pair's_order": {"agree": 2, "disagree": 0, "too_close_to_tell": 1}, "mean_difference": 0.0233, "mean_absolute_difference_as_percent_of_the_mean_size": 3.7, "mean_absolute_difference_in_changes_between_members_as_percent_of_their_mean_size": 50.0}, "ωB97M-V against r²SCAN+rVV10": {"on_each_member's_sign": {"agree": 3, "disagree": 0}, "on_each_pair's_order": {"agree": 1, "disagree": 1, "too_close_to_tell": 1}, "mean_difference": 0.0567, "mean_absolute_difference_as_percent_of_the_mean_size": 8.7, "mean_absolute_difference_in_changes_between_members_as_percent_of_their_mean_size": 107.1}}}]}